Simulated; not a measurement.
{"material": "amorphous SiO₂/largely crystalline HfO₂ with an oxide layer of 75% Mo and 25% Te", "family": "dipole layers between amorphous silica and largely crystalline hafnia", "design": {"dopant": "Te", "codopant": "Mo", "share": 75}, "added_cations_1e14_per_cm2": {"Mo": 5.44, "Te": 1.81}, "method": "Learned potentials made this structure. NEP89 quenched the two films, and PET-MAD relaxed them, and then, with every mass set to 25 u, melted the middle of the stack at 5000 K, held it at 3200 K for 4.5 ps, cooled it to 1400 K in 9 ps and then to 100 K, and relaxed it. r²SCAN at 500 eV (PAW, Γ point, dipole correction) then relaxed it for up to 12 steps, towards 0.12 eV/Å. Atoms tagged 0 stayed where the potentials put them, and those tagged 2 moved as one body. The undoped stacks' and crystalline oxides' values were calculated beforehand in the DFT code, with the same PAW files. A threshold shift is the vacuum step of a blank, which is the same stack with a layer of HfO₂, less this stack's.", "check_against_measurements": "This method missed its check: for six elements, differences between mean shifts were 0.32 V off, where 0.25 was allowed and predicting no change gives 0.44. That supports a large change's direction, and not its size. The other quantities are unchecked. No measured shift was compared for Mo. No measured shift was compared for Te.", "limits": "There is no silicon channel, gate metal or fixed charge, and the layer was put at the interface by hand. The potentials have no explicit long-range electrostatics. PET-MAD's energies favour large dipoles more than r²SCAN's do, so it probably exaggerates differences between layers. The slab's free faces can set its gap. The melt's height is fixed by an assumed volume for each oxide, which the added thickness mostly repeats.", "note": "This is one small glass. Its step scatters from glass to glass by 0.6 to 1.2 V, depending on the layer, so only the mean of many is a prediction. A state's shares are as the DFT code divides it among the atoms, and another division would give other shares.", "zero_of_the_shifts": "The blank only adds HfO₂ to HfO₂, which should shift nothing, yet its vacuum step lies 0.26 ± 0.05 V from that of the stack with no layer, for an unknown cause. So the zero of these shifts is unsure by about that much, and those from the blank were mostly more negative than the measured ones.", "threshold_shift_of_all_cells_V": {"mean": -0.479, "standard_error": 0.072, "cells": 123, "mean_from_the_stack_with_no_layer": -0.195}, "r2SCAN": {"vacuum_step_hafnia_less_silica_eV": -0.722, "slab_gap_eV": 2.017, "highest_filled_state_shares": {"O": 0.92, "Si": 0.0, "Hf": 0.02, "Mo": 0.02, "Te": 0.04}, "lowest_empty_state_shares": {"O": 0.35, "Si": 0.0, "Hf": 0.04, "Mo": 0.61, "Te": 0.0}, "threshold_shift_V": -0.304, "largest_force_left_eV_per_angstrom": 0.114, "dopants": {"Mo": {"effective_coordination_number": 4.46, "oxygen_bond_angstrom": 1.827, "share_of_its_oxygens_on_Si": 0.11, "share_of_its_oxygens_on_Hf": 0.57}, "Te": {"effective_coordination_number": 3.49, "oxygen_bond_angstrom": 1.925, "share_of_its_oxygens_on_Si": 0.57, "share_of_its_oxygens_on_Hf": 0.29}}, "Si_O_Si_bridges": 44, "oxygens_on_one_Si": 8, "O_O_bonds": 0}, "structure_from_the_learned_potentials": {"cell_angstrom": [10.5, 10.5, 31.0], "elements": "O Si O Si O O O O O O Si O Si O O O O Si O Si O O O Si O O Si O O O O Si Si Si O O Si O Si O O O O O O O Si Si Si O Si O Si Si O Si O O O O Si O Si Si O O O O O O Si O O Hf O O O O O O O Hf O O Hf O O Hf Hf Hf Hf O O O O O Hf O O O O O Hf O Hf Hf Hf O Hf O Hf Hf O O O Hf O Hf Hf O O O O Hf O O O O O O Hf O O Hf O O Hf O O Hf Hf O O O O O O O O O O O Mo Mo O Te Mo O O Mo Mo O Te O O O O O O O O Mo O O", "tags": "100011000101101101011011100110011111000111001110001001111000010000000100112112122211122211122211212112212121122112112112212212222112221121122211111111111111111111111111111111", "positions_angstrom": [[2.048, 4.913, 11.382], [8.499, 0.38, 6.641], [6.005, 5.307, 8.233], [9.253, 5.872, 7.176], [8.038, 4.893, 12.879], [6.938, 3.552, 10.142], [2.183, 1.842, 8.422], [8.112, 10.235, 8.084], [0.698, 2.908, 6.501], [6.166, 9.087, 9.739], [9.8, 2.844, 7.348], [0.452, 8.147, 10.122], [0.98, 1.649, 9.51], [5.594, 0.103, 7.615], [4.605, 2.9, 14.741], [8.383, 1.594, 11.659], [1.512, 9.627, 8.09], [7.083, 8.631, 10.998], [10.091, 1.973, 8.685], [9.523, 7.418, 9.892], [4.354, 4.326, 9.939], [7.318, 10.379, 5.629], [6.583, 1.066, 9.873], [3.655, 5.135, 11.181], [3.841, 0.966, 12.87], [7.854, 5.862, 6.344], [1.434, 7.113, 6.327], [9.99, 9.853, 11.991], [3.1, 8.756, 9.917], [1.994, 0.681, 6.061], [9.397, 4.352, 7.715], [0.773, 9.419, 11.126], [8.658, 0.152, 12.427], [1.303, 3.593, 11.984], [5.671, 0.702, 19.705], [4.572, 8.832, 12.33], [5.011, 2.874, 6.426], [5.503, 6.865, 6.126], [4.252, 7.87, 6.134], [9.33, 6.238, 11.006], [1.941, 8.783, 12.107], [1.017, 2.724, 10.689], [9.069, 6.907, 8.439], [4.816, 9.271, 5.418], [8.51, 8.592, 10.258], [1.121, 0.255, 10.306], [8.29, 6.36, 12.254], [2.5, 8.381, 8.482], [2.096, 2.129, 6.817], [8.59, 2.023, 6.619], [3.369, 8.263, 11.427], [5.71, 4.23, 5.845], [5.738, 3.947, 9.109], [9.128, 4.024, 13.745], [2.475, 7.376, 16.432], [6.983, 2.143, 10.995], [8.366, 2.788, 14.386], [1.685, 7.072, 7.946], [0.053, 6.23, 6.208], [9.991, 10.393, 6.335], [1.025, 9.971, 6.56], [6.959, 7.167, 11.749], [6.66, 10.376, 8.796], [6.28, 5.552, 6.632], [3.852, 8.416, 7.6], [5.303, 1.534, 5.544], [3.381, 3.003, 6.392], [5.571, 2.79, 7.971], [1.128, 8.597, 5.732], [4.4, 4.542, 12.499], [5.718, 0.02, 5.991], [2.946, 6.941, 5.641], [8.946, 2.826, 20.475], [1.144, 9.513, 20.049], [6.365, 9.31, 23.762], [6.327, 0.52, 14.521], [10.191, 0.571, 19.628], [6.363, 4.063, 23.764], [9.01, 7.252, 13.469], [8.116, 3.737, 25.575], [8.115, 8.988, 25.575], [4.613, 5.177, 24.057], [3.259, 5.502, 20.061], [2.794, 8.28, 19.923], [6.414, 6.958, 21.468], [9.864, 9.311, 23.759], [1.122, 1.295, 25.522], [8.114, 10.426, 24.049], [1.378, 4.424, 19.982], [9.902, 1.456, 21.46], [7.974, 4.54, 19.919], [9.867, 1.336, 23.568], [4.616, 1.295, 25.522], [2.861, 4.064, 23.764], [3.065, 3.147, 19.946], [6.156, 8.223, 19.677], [4.615, 10.425, 24.05], [4.64, 0.17, 21.923], [1.112, 3.735, 25.582], [1.19, 5.553, 18.31], [9.854, 5.465, 20.01], [6.364, 6.587, 23.573], [2.864, 7.841, 25.154], [8.135, 7.962, 21.546], [2.863, 2.588, 25.149], [2.738, 1.627, 21.422], [9.864, 2.59, 25.15], [8.61, 3.642, 18.122], [10.112, 6.622, 18.186], [1.11, 8.988, 25.576], [1.114, 5.175, 24.057], [9.806, 6.957, 21.474], [1.574, 9.598, 17.809], [2.866, 1.341, 23.562], [8.073, 0.52, 21.9], [2.803, 6.97, 21.481], [4.61, 3.735, 25.578], [4.499, 9.469, 20.133], [4.737, 10.088, 13.862], [9.867, 4.06, 23.763], [8.107, 1.298, 25.519], [4.49, 2.768, 21.769], [1.12, 6.547, 25.526], [1.113, 10.427, 24.049], [1.031, 8.079, 21.666], [2.869, 6.591, 23.57], [2.862, 9.315, 23.767], [9.864, 6.587, 23.572], [8.116, 6.547, 25.528], [0.6, 2.956, 18.744], [6.314, 1.428, 21.459], [6.362, 1.337, 23.563], [4.615, 8.984, 25.575], [6.365, 7.839, 25.154], [8.062, 5.436, 21.857], [1.051, 2.752, 21.427], [9.864, 7.843, 25.151], [8.062, 6.281, 18.366], [2.834, 0.29, 19.952], [6.362, 2.59, 25.147], [8.116, 5.177, 24.055], [4.614, 6.544, 25.532], [6.525, 3.335, 20.813], [1.104, 0.183, 21.871], [6.106, 5.581, 19.915], [2.374, 2.974, 13.029], [10.244, 8.055, 19.49], [5.902, 2.35, 12.188], [10.42, 3.821, 12.787], [9.704, 4.998, 14.964], [4.621, 7.987, 21.671], [7.727, 1.206, 18.292], [4.276, 2.764, 13.124], [9.581, 2.1, 18.348], [7.287, 9.773, 12.15], [10.471, 6.724, 14.62], [2.944, 8.941, 16.904], [4.367, 8.91, 17.968], [3.435, 9.701, 15.272], [6.008, 1.88, 17.939], [6.537, 7.358, 18.014], [3.777, 6.72, 11.181], [7.909, 1.184, 15.399], [5.228, 3.39, 18.726], [4.842, 0.887, 17.218], [9.945, 7.381, 16.243], [8.944, 0.304, 13.991], [1.241, 5.5, 21.811], [5.391, 6.406, 17.222], [4.755, 5.32, 21.969], [9.97, 1.578, 16.747], [4.645, 4.125, 20.459], [6.653, 2.579, 16.399], [7.085, 8.526, 16.903]]}, "structure_after_r2SCAN": {"cell_angstrom": [10.5, 10.5, 31.0], "elements": "O Si O Si O O O O O O Si O Si O O O O Si O Si O O O Si O O Si O O O O Si Si Si O O Si O Si O O O O O O O Si Si Si O Si O Si Si O Si O O O O Si O Si Si O O O O O O Si O O Hf O O O O O O O Hf O O Hf O O Hf Hf Hf Hf O O O O O Hf O O O O O Hf O Hf Hf Hf O Hf O Hf Hf O O O Hf O Hf Hf O O O O Hf O O O O O O Hf O O Hf O O Hf O O Hf Hf O O O O O O O O O O O Mo Mo O Te Mo O O Mo Mo O Te O O O O O O O O Mo O O", "tags": "100011000101101101011011100110011111000111001110001001111000010000000100112112122211122211122211212112212121122112112112212212222112221121122211111111111111111111111111111111", "positions_angstrom": [[2.037, 4.908, 11.332], [8.499, 0.38, 6.641], [6.005, 5.307, 8.233], [9.253, 5.872, 7.176], [8.017, 4.917, 12.907], [6.922, 3.551, 10.152], [2.183, 1.842, 8.422], [8.112, 10.235, 8.084], [0.698, 2.908, 6.501], [6.152, 9.098, 9.743], [9.8, 2.844, 7.348], [0.417, 8.155, 10.132], [0.978, 1.646, 9.516], [5.594, 0.103, 7.615], [4.621, 3.048, 14.766], [8.35, 1.608, 11.684], [1.512, 9.627, 8.09], [7.052, 8.648, 11.02], [10.091, 1.973, 8.685], [9.491, 7.423, 9.905], [4.347, 4.35, 9.917], [7.318, 10.379, 5.629], [6.588, 1.067, 9.868], [3.646, 5.144, 11.166], [3.798, 0.988, 13.033], [7.854, 5.862, 6.344], [1.434, 7.113, 6.327], [9.966, 9.876, 11.998], [3.092, 8.744, 9.915], [1.994, 0.681, 6.061], [9.397, 4.352, 7.715], [0.742, 9.427, 11.135], [8.639, 0.177, 12.465], [1.291, 3.612, 11.985], [5.682, 1.019, 19.772], [4.571, 8.883, 12.3], [5.011, 2.874, 6.426], [5.503, 6.865, 6.126], [4.252, 7.87, 6.134], [9.288, 6.244, 11.014], [1.923, 8.791, 12.101], [1.011, 2.702, 10.712], [9.069, 6.907, 8.439], [4.816, 9.271, 5.418], [8.476, 8.593, 10.27], [1.116, 0.244, 10.295], [8.265, 6.378, 12.276], [2.5, 8.381, 8.482], [2.096, 2.129, 6.817], [8.59, 2.023, 6.619], [3.358, 8.282, 11.435], [5.71, 4.23, 5.845], [5.738, 3.947, 9.109], [9.122, 4.049, 13.754], [2.498, 7.53, 16.555], [6.951, 2.141, 11.01], [8.395, 2.796, 14.386], [1.685, 7.072, 7.946], [0.053, 6.23, 6.208], [9.991, 10.393, 6.335], [1.025, 9.971, 6.56], [6.934, 7.187, 11.778], [6.66, 10.376, 8.796], [6.28, 5.552, 6.632], [3.852, 8.416, 7.6], [5.303, 1.534, 5.544], [3.381, 3.003, 6.392], [5.571, 2.79, 7.971], [1.128, 8.597, 5.732], [4.382, 4.548, 12.482], [5.718, 0.02, 5.991], [2.946, 6.941, 5.641], [8.933, 3.141, 20.542], [1.164, 9.812, 20.102], [6.366, 9.679, 23.819], [6.328, 0.64, 14.534], [10.204, 0.876, 19.677], [6.363, 4.432, 23.821], [9.012, 7.273, 13.472], [8.116, 4.106, 25.632], [8.115, 9.358, 25.632], [4.613, 5.547, 24.114], [3.25, 5.802, 20.095], [2.825, 8.582, 19.987], [6.436, 7.293, 21.525], [9.864, 9.68, 23.816], [1.122, 1.664, 25.579], [8.114, 10.795, 24.106], [1.385, 4.729, 20.01], [9.909, 1.768, 21.501], [7.95, 4.842, 19.976], [9.867, 1.706, 23.625], [4.616, 1.664, 25.578], [2.862, 4.433, 23.821], [3.111, 3.445, 19.95], [6.187, 8.524, 19.742], [4.616, 10.794, 24.107], [4.644, 0.527, 21.976], [1.113, 4.104, 25.639], [1.141, 5.819, 18.325], [9.842, 5.764, 20.058], [6.365, 6.956, 23.629], [2.864, 8.21, 25.211], [8.162, 8.296, 21.604], [2.864, 2.957, 25.206], [2.756, 1.944, 21.463], [9.865, 2.96, 25.207], [8.598, 3.972, 18.178], [10.063, 6.889, 18.247], [1.11, 9.357, 25.633], [1.114, 5.545, 24.114], [9.83, 7.278, 21.521], [1.649, 9.834, 17.833], [2.867, 1.71, 23.619], [8.078, 0.853, 21.966], [2.845, 7.261, 21.533], [4.61, 4.104, 25.635], [4.526, 9.774, 20.2], [4.807, 10.109, 13.874], [9.868, 4.429, 23.82], [8.108, 1.667, 25.576], [4.484, 3.119, 21.856], [1.121, 6.917, 25.583], [1.113, 10.796, 24.106], [1.044, 8.408, 21.713], [2.869, 6.96, 23.627], [2.863, 9.685, 23.824], [9.864, 6.956, 23.629], [8.116, 6.916, 25.584], [0.591, 3.247, 18.78], [6.327, 1.763, 21.525], [6.363, 1.707, 23.62], [4.616, 9.354, 25.632], [6.366, 8.208, 25.211], [8.059, 5.781, 21.902], [1.064, 3.071, 21.435], [9.865, 8.212, 25.208], [8.0, 6.599, 18.461], [2.85, 0.589, 20.004], [6.363, 2.959, 25.204], [8.116, 5.546, 24.112], [4.615, 6.914, 25.588], [6.51, 3.67, 20.915], [1.117, 0.516, 21.924], [6.066, 5.887, 19.99], [2.357, 3.025, 13.048], [10.28, 8.346, 19.511], [5.839, 2.326, 12.17], [10.404, 3.873, 12.769], [9.711, 5.027, 14.966], [4.645, 8.342, 21.741], [7.737, 1.497, 18.425], [4.254, 2.8, 13.17], [9.559, 2.413, 18.394], [7.267, 9.788, 12.175], [10.437, 6.75, 14.647], [3.006, 9.092, 16.981], [4.448, 9.074, 18.035], [3.556, 9.747, 15.322], [6.006, 2.144, 17.998], [6.445, 7.623, 18.054], [3.754, 6.732, 11.216], [7.907, 1.235, 15.451], [5.334, 3.692, 18.75], [4.783, 1.166, 17.35], [9.861, 7.452, 16.225], [8.923, 0.318, 14.027], [1.238, 5.835, 21.85], [5.327, 6.596, 17.318], [4.684, 5.699, 22.022], [9.906, 1.867, 16.796], [4.645, 4.436, 20.517], [6.719, 2.65, 16.388], [6.988, 8.699, 16.847]]}, "run_times": ["melt and quench of 2 cells with the learned potential PET-MAD, 64 runs (174 atoms): 2,649 to 7,517 s each on 4 vCPUs (AMD EPYC, Intel Xeon).", "r²SCAN relaxation, 128 runs (174 atoms): 119 to 996 s each on 16 vCPUs (AMD EPYC, Intel Xeon).", "HSE06 single point, 4 runs (174 atoms): 611 to 1,104 s each on 16 vCPUs (AMD EPYC, Intel Xeon)."]}